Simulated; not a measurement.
{"material": "amorphous SiZnO₃ on GaN", "family": "amorphous insulators on GaN and silicon carbide", "design": {"channel": "GaN", "host": "Zn", "guest": "Si", "share": 0.5, "nitrogen": 0}, "what": "one periodic stack of amorphous SiZnO₃ and GaN(0001), with two interfaces", "formula": "Ga120Zn26H18N120O87Si26", "method": "Quenched from the melt with the learned potential PET-MAD, and partly relaxed in r²SCAN with the channel's inner planes held. The barriers use this stack's line-up, HSE06 edges for the channel, and dielectric-dependent PBE0 edges for the vibrating glass. The channel is two mirrored halves, whose backs are capped with hydrogen and face each other across a gap.", "check_against_measurements": {"summary": "Barriers for holes were compared with 18 photoemission values from three groups, mostly of simple oxides on GaN. A change of insulator within one group's values was 0.63 eV off, against 1.03 eV for predicting no change, but among the metal oxides alone it was hardly better than predicting no change. Barriers for electrons failed the same check (1.6 eV off, no better than no change), and oxynitrides, the interface's own dipole and the other properties are unchecked.", "properties": {"barrier for holes": {"bar": "missed, with an error in a change of 0.63 eV, where 0.5 was allowed and predicting no change gives 1.03", "least_change_taken_as_resolved": "0.65 eV"}}, "failed": {"barrier for electrons": "an error in a change of 1.63 eV, against a bar of 0.50 and 1.60 for predicting no change"}}, "known_limit": "Against 12 measured cases on GaN and SiC, ten of this method's conduction edges were within about 0.8 eV, as often high as low. MgO's was about 3 eV too low, and that of an oxide of Al and Ti 1.5 eV too high. So a change in the barrier for electrons between insulators was no better than predicting none.", "caveats": ["By our own rule, a cell is partly crystallised if its cations' strongest Bragg peak is over half a perfect crystal's. Glassy ones have 0.15 to 0.4 of it, and some lie between.", "The hybrid's gaps of these glasses can miss those of real films by about 2 eV either way. Silica's is 9.9 eV against a measured 8.9 (Afanas'ev and Stesmans, 2000), and MgO's barriers on GaN are 2.3 eV for holes and 0.1 for electrons, against a measured 1.2 and 2.8 (Supardan and colleagues, 2019)."], "against_photoemission": "This very pair wasn't compared. In the check's SiO₂ on GaN, the barrier for holes is within 0.1 eV of the median of 2 series of measurements (whose values span 1.2 eV). In the check's ZnO on GaN, the barrier for holes is 0.71 eV below one group's measured value. This design may miss by another amount.", "quench_ps": 13.8, "partly_crystallised": false, "strongest_bragg_peak_of_the_cations": 0.183, "barriers_ev": {"electrons": 2.437, "holes": 0.814}, "r2scan_gap_at_one_k_point_ev": 0.969, "largest_force_left_ev_angstrom": 0.083, "structure_from_learned_potential": {"lattice_angstrom": [[9.567, 5.524, 0.0], [-9.567, 5.524, 0.0], [0.0, 0.0, 48.878]], "sites_fractional": [["Ga", 0.9981, 0.4998, 0.5727], ["Ga", 0.1676, 0.8383, 0.574], ["Ga", 0.0025, 0.0012, 0.573], ["Ga", 0.1626, 0.33, 0.573], ["Ga", 0.3302, 0.6673, 0.5756], ["Ga", 0.3352, 0.1689, 0.5713], ["Ga", 0.4997, 0.5001, 0.5665], ["Ga", 0.6713, 0.8366, 0.5752], ["Ga", 0.4994, 0.001, 0.5764], ["Ga", 0.6664, 0.3312, 0.5717], ["Ga", 0.8312, 0.6635, 0.5765], ["Ga", 0.8306, 0.167, 0.575], ["N", 0.1667, 0.6699, 0.5614], ["N", 0.3353, 0.0002, 0.5602], ["N", 0.1664, 0.1689, 0.5595], ["N", 0.3316, 0.5015, 0.5614], ["N", 0.4994, 0.831, 0.563], ["N", 0.5002, 0.3349, 0.5591], ["N", 0.6677, 0.6671, 0.5611], ["N", 0.8361, 0.0025, 0.561], ["N", 0.6638, 0.1615, 0.5603], ["N", 0.8343, 0.5024, 0.5605], ["N", 0.9963, 0.8299, 0.5617], ["N", 0.9975, 0.3329, 0.5605], ["Ga", 0.1667, 0.6675, 0.5211], ["Ga", 0.3343, 0.9993, 0.5208], ["Ga", 0.1661, 0.1668, 0.5202], ["Ga", 0.3313, 0.5005, 0.5203], ["Ga", 0.5001, 0.8336, 0.5221], ["Ga", 0.5002, 0.332, 0.5193], ["Ga", 0.6695, 0.6692, 0.5205], ["Ga", 0.834, 0.0011, 0.5212], ["Ga", 0.6662, 0.1648, 0.5209], ["Ga", 0.8339, 0.501, 0.5208], ["Ga", 0.9995, 0.8325, 0.5213], ["Ga", 0.9985, 0.3325, 0.5208], ["N", 0.0, 0.5, 0.5078], ["N", 0.1667, 0.8333, 0.5078], ["N", 0.0, 0.0, 0.5078], ["N", 0.1667, 0.3333, 0.5078], ["N", 0.3333, 0.6667, 0.5078], ["N", 0.3333, 0.1667, 0.5078], ["N", 0.5, 0.5, 0.5078], ["N", 0.6667, 0.8333, 0.5078], ["N", 0.5, 0.0, 0.5078], ["N", 0.6667, 0.3333, 0.5078], ["N", 0.8333, 0.6667, 0.5078], ["N", 0.8333, 0.1667, 0.5078], ["Ga", 0.0, 0.5, 0.4678], ["Ga", 0.1667, 0.8333, 0.4678], ["Ga", 0.0, 0.0, 0.4678], ["Ga", 0.1667, 0.3333, 0.4678], ["Ga", 0.3333, 0.6667, 0.4678], ["Ga", 0.3333, 0.1667, 0.4678], ["Ga", 0.5, 0.5, 0.4678], ["Ga", 0.6667, 0.8333, 0.4678], ["Ga", 0.5, 0.0, 0.4678], ["Ga", 0.6667, 0.3333, 0.4678], ["Ga", 0.8333, 0.6667, 0.4678], ["Ga", 0.8333, 0.1667, 0.4678], ["N", 0.1667, 0.6667, 0.4547], ["N", 0.3333, 1.0, 0.4547], ["N", 0.1667, 0.1667, 0.4547], ["N", 0.3333, 0.5, 0.4547], ["N", 0.5, 0.8333, 0.4547], ["N", 0.5, 0.3333, 0.4547], ["N", 0.6667, 0.6667, 0.4547], ["N", 0.8333, 1.0, 0.4547], ["N", 0.6667, 0.1667, 0.4547], ["N", 0.8333, 0.5, 0.4547], ["N", 0.0, 0.8333, 0.4547], ["N", 1.0, 0.3333, 0.4547], ["Ga", 0.1667, 0.6667, 0.4146], ["Ga", 0.3333, 1.0, 0.4146], ["Ga", 0.1667, 0.1667, 0.4146], ["Ga", 0.3333, 0.5, 0.4146], ["Ga", 0.5, 0.8333, 0.4146], ["Ga", 0.5, 0.3333, 0.4146], ["Ga", 0.6667, 0.6667, 0.4146], ["Ga", 0.8333, 1.0, 0.4146], ["Ga", 0.6667, 0.1667, 0.4146], ["Ga", 0.8333, 0.5, 0.4146], ["Ga", 0.0, 0.8333, 0.4146], ["Ga", 1.0, 0.3333, 0.4146], ["N", 0.0, 0.5, 0.4015], ["N", 0.1667, 0.8333, 0.4015], ["N", 0.0, 0.0, 0.4015], ["N", 0.1667, 0.3333, 0.4015], ["N", 0.3333, 0.6667, 0.4015], ["N", 0.3333, 0.1667, 0.4015], ["N", 0.5, 0.5, 0.4015], ["N", 0.6667, 0.8333, 0.4015], ["N", 0.5, 0.0, 0.4015], ["N", 0.6667, 0.3333, 0.4015], ["N", 0.8333, 0.6667, 0.4015], ["N", 0.8333, 0.1667, 0.4015], ["Ga", 0.0, 0.5, 0.3615], ["Ga", 0.1667, 0.8333, 0.3615], ["Ga", 0.0, 0.0, 0.3615], ["Ga", 0.1667, 0.3333, 0.3615], ["Ga", 0.3333, 0.6667, 0.3615], ["Ga", 0.3333, 0.1667, 0.3615], ["Ga", 0.5, 0.5, 0.3615], ["Ga", 0.6667, 0.8333, 0.3615], ["Ga", 0.5, 0.0, 0.3615], ["Ga", 0.6667, 0.3333, 0.3615], ["Ga", 0.8333, 0.6667, 0.3615], ["Ga", 0.8333, 0.1667, 0.3615], ["N", 0.1667, 0.6667, 0.3484], ["N", 0.3333, 1.0, 0.3484], ["N", 0.1667, 0.1667, 0.3484], ["N", 0.3333, 0.5, 0.3484], ["N", 0.5, 0.8333, 0.3484], ["N", 0.5, 0.3333, 0.3484], ["N", 0.6667, 0.6667, 0.3484], ["N", 0.8333, 1.0, 0.3484], ["N", 0.6667, 0.1667, 0.3484], ["N", 0.8333, 0.5, 0.3484], ["N", 0.0, 0.8333, 0.3484], ["N", 1.0, 0.3333, 0.3484], ["H", 0.3333, 1.0, 0.3275], ["H", 0.1667, 0.1667, 0.3275], ["H", 0.3333, 0.5, 0.3275], ["H", 0.5, 0.8333, 0.3275], ["H", 0.6667, 0.6667, 0.3275], ["H", 0.6667, 0.1667, 0.3275], ["H", 0.8333, 0.5, 0.3275], ["H", 0.0, 0.8333, 0.3275], ["H", 1.0, 0.3333, 0.3275], ["Ga", 0.9987, 0.5019, 0.0062], ["Ga", 0.1657, 0.8416, 0.9996], ["Ga", 0.0012, 0.0021, 0.9979], ["Ga", 0.1687, 0.3387, 0.9986], ["Ga", 0.334, 0.6712, 0.0025], ["Ga", 0.3414, 0.1731, 0.0], ["Ga", 0.4982, 0.5038, 0.0028], ["Ga", 0.6686, 0.8342, 0.9975], ["Ga", 0.499, 0.9998, 0.9999], ["Ga", 0.6648, 0.3417, 0.0022], ["Ga", 0.8361, 0.6668, 0.9998], ["Ga", 0.824, 0.1648, 0.9974], ["N", 0.1647, 0.6728, 0.0127], ["N", 0.3346, 0.0019, 0.0133], ["N", 0.1684, 0.1701, 0.0108], ["N", 0.328, 0.5024, 0.015], ["N", 0.5028, 0.8356, 0.0133], ["N", 0.4979, 0.3388, 0.0155], ["N", 0.6711, 0.669, 0.0128], ["N", 0.8363, 0.0051, 0.0114], ["N", 0.663, 0.1702, 0.0126], ["N", 0.8347, 0.5022, 0.0151], ["N", 0.0001, 0.8382, 0.013], ["N", 0.9958, 0.3311, 0.0113], ["Ga", 0.1677, 0.6692, 0.0538], ["Ga", 0.3341, 0.0006, 0.053], ["Ga", 0.1669, 0.1668, 0.052], ["Ga", 0.3324, 0.4996, 0.054], ["Ga", 0.5017, 0.8342, 0.0531], ["Ga", 0.4991, 0.3336, 0.0543], ["Ga", 0.6678, 0.6677, 0.0528], ["Ga", 0.834, 0.0004, 0.0519], ["Ga", 0.6663, 0.1668, 0.0528], ["Ga", 0.8322, 0.5005, 0.0545], ["Ga", 0.0001, 0.8345, 0.0528], ["Ga", 0.9993, 0.3308, 0.053], ["N", 0.0, 0.5, 0.0662], ["N", 0.1667, 0.8333, 0.0662], ["N", 0.0, 0.0, 0.0662], ["N", 0.1667, 0.3333, 0.0662], ["N", 0.3333, 0.6667, 0.0662], ["N", 0.3333, 0.1667, 0.0662], ["N", 0.5, 0.5, 0.0662], ["N", 0.6667, 0.8333, 0.0662], ["N", 0.5, 0.0, 0.0662], ["N", 0.6667, 0.3333, 0.0662], ["N", 0.8333, 0.6667, 0.0662], ["N", 0.8333, 0.1667, 0.0662], ["Ga", 0.0, 0.5, 0.1063], ["Ga", 0.1667, 0.8333, 0.1063], ["Ga", 0.0, 0.0, 0.1063], ["Ga", 0.1667, 0.3333, 0.1063], ["Ga", 0.3333, 0.6667, 0.1063], ["Ga", 0.3333, 0.1667, 0.1063], ["Ga", 0.5, 0.5, 0.1063], ["Ga", 0.6667, 0.8333, 0.1063], ["Ga", 0.5, 0.0, 0.1063], ["Ga", 0.6667, 0.3333, 0.1063], ["Ga", 0.8333, 0.6667, 0.1063], ["Ga", 0.8333, 0.1667, 0.1063], ["N", 0.1667, 0.6667, 0.1194], ["N", 0.3333, 1.0, 0.1194], ["N", 0.1667, 0.1667, 0.1194], ["N", 0.3333, 0.5, 0.1194], ["N", 0.5, 0.8333, 0.1194], ["N", 0.5, 0.3333, 0.1194], ["N", 0.6667, 0.6667, 0.1194], ["N", 0.8333, 1.0, 0.1194], ["N", 0.6667, 0.1667, 0.1194], ["N", 0.8333, 0.5, 0.1194], ["N", 0.0, 0.8333, 0.1194], ["N", 1.0, 0.3333, 0.1194], ["Ga", 0.1667, 0.6667, 0.1594], ["Ga", 0.3333, 1.0, 0.1594], ["Ga", 0.1667, 0.1667, 0.1594], ["Ga", 0.3333, 0.5, 0.1594], ["Ga", 0.5, 0.8333, 0.1594], ["Ga", 0.5, 0.3333, 0.1594], ["Ga", 0.6667, 0.6667, 0.1594], ["Ga", 0.8333, 1.0, 0.1594], ["Ga", 0.6667, 0.1667, 0.1594], ["Ga", 0.8333, 0.5, 0.1594], ["Ga", 0.0, 0.8333, 0.1594], ["Ga", 1.0, 0.3333, 0.1594], ["N", 0.0, 0.5, 0.1725], ["N", 0.1667, 0.8333, 0.1725], ["N", 0.0, 0.0, 0.1725], ["N", 0.1667, 0.3333, 0.1725], ["N", 0.3333, 0.6667, 0.1725], ["N", 0.3333, 0.1667, 0.1725], ["N", 0.5, 0.5, 0.1725], ["N", 0.6667, 0.8333, 0.1725], ["N", 0.5, 0.0, 0.1725], ["N", 0.6667, 0.3333, 0.1725], ["N", 0.8333, 0.6667, 0.1725], ["N", 0.8333, 0.1667, 0.1725], ["Ga", 0.0, 0.5, 0.2125], ["Ga", 0.1667, 0.8333, 0.2125], ["Ga", 0.0, 0.0, 0.2125], ["Ga", 0.1667, 0.3333, 0.2125], ["Ga", 0.3333, 0.6667, 0.2125], ["Ga", 0.3333, 0.1667, 0.2125], ["Ga", 0.5, 0.5, 0.2125], ["Ga", 0.6667, 0.8333, 0.2125], ["Ga", 0.5, 0.0, 0.2125], ["Ga", 0.6667, 0.3333, 0.2125], ["Ga", 0.8333, 0.6667, 0.2125], ["Ga", 0.8333, 0.1667, 0.2125], ["N", 0.1667, 0.6667, 0.2256], ["N", 0.3333, 1.0, 0.2256], ["N", 0.1667, 0.1667, 0.2256], ["N", 0.3333, 0.5, 0.2256], ["N", 0.5, 0.8333, 0.2256], ["N", 0.5, 0.3333, 0.2256], ["N", 0.6667, 0.6667, 0.2256], ["N", 0.8333, 1.0, 0.2256], ["N", 0.6667, 0.1667, 0.2256], ["N", 0.8333, 0.5, 0.2256], ["N", 0.0, 0.8333, 0.2256], ["N", 1.0, 0.3333, 0.2256], ["H", 0.3333, 1.0, 0.2465], ["H", 0.1667, 0.1667, 0.2465], ["H", 0.3333, 0.5, 0.2465], ["H", 0.5, 0.8333, 0.2465], ["H", 0.6667, 0.6667, 0.2465], ["H", 0.6667, 0.1667, 0.2465], ["H", 0.8333, 0.5, 0.2465], ["H", 0.0, 0.8333, 0.2465], ["H", 1.0, 0.3333, 0.2465], ["O", 0.398, 0.5808, 0.7481], ["O", 0.6651, 0.3085, 0.7076], ["Si", 0.6406, 0.0875, 0.9428], ["O", 0.9083, 0.7346, 0.7715], ["Zn", 0.3788, 0.5463, 0.8826], ["Si", 0.8931, 0.7803, 0.803], ["O", 0.6075, 0.9375, 0.8615], ["O", 0.2814, 0.6425, 0.614], ["O", 0.4598, 0.3803, 0.8343], ["O", 0.1873, 0.383, 0.9616], ["Si", 0.1443, 0.4907, 0.6237], ["Si", 0.3283, 0.2638, 0.8546], ["Si", 0.3239, 0.7855, 0.6898], ["O", 0.2937, 0.0955, 0.7029], ["O", 0.672, 0.8298, 0.9613], ["Si", 0.6466, 0.3575, 0.6777], ["O", 0.8268, 0.63, 0.8712], ["Zn", 0.3337, 0.8266, 0.9436], ["Zn", 0.2926, 0.9938, 0.8889], ["Si", 0.1171, 0.9422, 0.9416], ["O", 0.5482, 0.5191, 0.7877], ["Zn", 0.8136, 0.907, 0.936], ["O", 0.6474, 0.015, 0.9146], ["Si", 0.5816, 0.8071, 0.6782], ["Si", 0.8446, 0.2815, 0.8509], ["Si", 0.7232, 0.0143, 0.8857], ["O", 0.8307, 0.3977, 0.8693], ["Zn", 0.7252, 0.5411, 0.7788], ["O", 0.9646, 0.0631, 0.6592], ["O", 0.761, 0.4278, 0.7565], ["O", 0.6881, 0.525, 0.6766], ["O", 0.2963, 0.8244, 0.9061], ["Zn", 0.1196, 0.2995, 0.8262], ["Si", 0.8833, 0.6646, 0.9336], ["O", 0.902, 0.66, 0.9659], ["O", 0.2596, 0.2918, 0.6736], ["O", 0.3211, 0.0477, 0.7536], ["O", 0.2559, 0.6284, 0.701], ["Si", 0.9026, 0.5478, 0.8833], ["O", 0.7153, 0.2181, 0.83], ["O", 0.5833, 0.6887, 0.6604], ["O", 0.5064, 0.3746, 0.924], ["O", 0.1246, 0.4409, 0.6549], ["Zn", 0.2016, 0.5402, 0.7381], ["O", 0.3515, 0.2484, 0.7878], ["O", 0.1142, 0.357, 0.7198], ["Zn", 0.3307, 0.6183, 0.7861], ["Zn", 0.3278, 0.2513, 0.9088], ["Si", 0.2761, 0.9722, 0.7233], ["O", 0.7166, 0.8362, 0.6108], ["Zn", 0.228, 0.4459, 0.6878], ["Zn", 0.568, 0.0376, 0.8314], ["O", 0.2194, 0.0544, 0.6536], ["O", 0.7538, 0.6905, 0.9251], ["Zn", 0.8205, 0.4695, 0.6273], ["Si", 0.5521, 0.6833, 0.7363], ["O", 0.0701, 0.6188, 0.8795], ["Si", 0.2327, 0.7363, 0.8772], ["O", 0.745, 0.3319, 0.6568], ["Zn", 0.8462, 0.0087, 0.627], ["O", 0.0423, 0.0172, 0.6107], ["O", 0.6619, 0.3235, 0.6078], ["O", 0.5062, 0.7451, 0.8066], ["O", 0.6612, 0.9989, 0.7913], ["Si", 0.413, 0.4028, 0.8024], ["O", 0.1983, 0.1991, 0.7433], ["O", 0.576, 0.6423, 0.8659], ["O", 0.1849, 0.6457, 0.7665], ["O", 0.3785, 0.1728, 0.872], ["O", 0.8912, 0.6202, 0.7096], ["Zn", 0.2195, 0.9241, 0.8228], ["O", 0.1582, 0.3587, 0.6103], ["O", 0.8495, 0.8147, 0.6888], ["O", 0.122, 0.8422, 0.7259], ["O", 0.4833, 0.263, 0.6677], ["O", 0.5374, 0.7636, 0.7096], ["O", 0.3949, 0.192, 0.9643], ["O", 0.8053, 0.9315, 0.896], ["O", 0.2461, 0.8645, 0.8587], ["O", 0.6601, 0.4019, 0.9677], ["Si", 0.8814, 0.9794, 0.6869], ["O", 0.652, 0.6228, 0.7242], ["O", 0.4865, 0.3032, 0.7417], ["Zn", 0.5657, 0.5699, 0.9329], ["O", 0.1869, 0.8823, 0.6119], ["O", 0.8194, 0.1546, 0.6124], ["O", 0.5047, 0.9754, 0.9617], ["O", 0.6237, 0.1589, 0.7528], ["O", 0.6441, 0.8022, 0.7586], ["O", 0.21, 0.7907, 0.6686], ["O", 0.7264, 0.958, 0.6794], ["Si", 0.6369, 0.3044, 0.7402], ["Zn", 0.0546, 0.7084, 0.7588], ["Zn", 0.4862, 0.0375, 0.7776], ["O", 0.7835, 0.1506, 0.9605], ["O", 0.5967, 0.1998, 0.9327], ["Zn", 0.7599, 0.7477, 0.8845], ["O", 0.9909, 0.3464, 0.8352], ["O", 0.8324, 0.1666, 0.8743], ["O", 0.8137, 0.633, 0.6141], ["Zn", 0.0525, 0.7364, 0.6914], ["O", 0.3121, 0.6609, 0.9641], ["O", 0.007, 0.4954, 0.6114], ["Si", 0.318, 0.1824, 0.6748], ["O", 0.3003, 0.3512, 0.8788], ["O", 0.4534, 0.8331, 0.6677], ["O", 0.1971, 0.8838, 0.9619], ["O", 0.2196, 0.0582, 0.9197], ["Zn", 0.7875, 0.1553, 0.769], ["O", 0.3999, 0.9755, 0.8106], ["O", 0.0157, 0.9861, 0.959], ["Si", 0.1905, 0.0291, 0.6212], ["Si", 0.6539, 0.8475, 0.7905], ["Si", 0.5385, 0.2916, 0.9477], ["Zn", 0.6601, 0.5519, 0.8437], ["Zn", 0.6999, 0.6836, 0.6342], ["O", 0.2889, 0.4425, 0.8047], ["O", 0.9641, 0.0747, 0.7128], ["O", 0.0149, 0.8109, 0.922], ["Zn", 0.5067, 0.751, 0.846], ["O", 0.381, 0.5588, 0.9218], ["O", 0.462, 0.5279, 0.9672], ["O", 0.7916, 0.853, 0.8036], ["O", 0.1939, 0.1854, 0.8357], ["O", 0.8764, 0.5367, 0.9167], ["Si", 0.0572, 0.2052, 0.7347], ["O", 0.4957, 0.9935, 0.6141], ["O", 0.0402, 0.8796, 0.8164], ["Zn", 0.1059, 0.2472, 0.6474], ["O", 0.3224, 0.6679, 0.8654], ["O", 0.9643, 0.1936, 0.7605], ["O", 0.7961, 0.6235, 0.816], ["Si", 0.3361, 0.2068, 0.7562], ["Zn", 0.3309, 0.844, 0.6324], ["Si", 0.7675, 0.6471, 0.7009], ["O", 0.3739, 0.9082, 0.7131], ["Zn", 0.658, 0.1705, 0.6278], ["Si", 0.3255, 0.5265, 0.9528], ["O", 0.3189, 0.1666, 0.6079]]}, "structure_after_r2scan": {"lattice_angstrom": [[9.567, 5.524, 0.0], [-9.567, 5.524, 0.0], [0.0, 0.0, 48.878]], "sites_fractional": [["Ga", 0.9982, 0.4976, 0.5733], ["Ga", 0.1673, 0.836, 0.5742], ["Ga", 0.0024, 0.9989, 0.5735], ["Ga", 0.162, 0.3275, 0.5732], ["Ga", 0.3296, 0.6646, 0.5759], ["Ga", 0.3346, 0.1665, 0.5718], ["Ga", 0.4995, 0.4984, 0.567], ["Ga", 0.6712, 0.8344, 0.5754], ["Ga", 0.4986, 0.9984, 0.5767], ["Ga", 0.6658, 0.3288, 0.5719], ["Ga", 0.8315, 0.6612, 0.5766], ["Ga", 0.8302, 0.1644, 0.5753], ["N", 0.1664, 0.6678, 0.5616], ["N", 0.335, 0.9984, 0.5603], ["N", 0.1662, 0.1669, 0.5596], ["N", 0.3312, 0.4994, 0.5614], ["N", 0.499, 0.8286, 0.5631], ["N", 0.4994, 0.3327, 0.5593], ["N", 0.668, 0.6652, 0.5612], ["N", 0.8364, 0.0005, 0.5611], ["N", 0.6634, 0.1592, 0.5603], ["N", 0.8344, 0.4999, 0.5606], ["N", 0.9966, 0.8282, 0.5616], ["N", 0.9973, 0.331, 0.5606], ["Ga", 0.1666, 0.6673, 0.5214], ["Ga", 0.3343, 0.9991, 0.5209], ["Ga", 0.166, 0.1665, 0.5204], ["Ga", 0.3313, 0.5003, 0.5205], ["Ga", 0.5, 0.8334, 0.5223], ["Ga", 0.5, 0.3318, 0.5196], ["Ga", 0.6695, 0.6689, 0.5207], ["Ga", 0.8342, 0.001, 0.5214], ["Ga", 0.6661, 0.1643, 0.5211], ["Ga", 0.8341, 0.5009, 0.5211], ["Ga", 0.9995, 0.8324, 0.5215], ["Ga", 0.9983, 0.3323, 0.521], ["N", 0.0, 0.5, 0.5078], ["N", 0.1667, 0.8333, 0.5078], ["N", 0.0, 0.0, 0.5078], ["N", 0.1667, 0.3333, 0.5078], ["N", 0.3333, 0.6667, 0.5078], ["N", 0.3333, 0.1667, 0.5078], ["N", 0.5, 0.5, 0.5078], ["N", 0.6667, 0.8333, 0.5078], ["N", 0.5, 0.0, 0.5078], ["N", 0.6667, 0.3333, 0.5078], ["N", 0.8333, 0.6667, 0.5078], ["N", 0.8333, 0.1667, 0.5078], ["Ga", 0.0, 0.5, 0.4678], ["Ga", 0.1667, 0.8333, 0.4678], ["Ga", 0.0, 0.0, 0.4678], ["Ga", 0.1667, 0.3333, 0.4678], ["Ga", 0.3333, 0.6667, 0.4678], ["Ga", 0.3333, 0.1667, 0.4678], ["Ga", 0.5, 0.5, 0.4678], ["Ga", 0.6667, 0.8333, 0.4678], ["Ga", 0.5, 0.0, 0.4678], ["Ga", 0.6667, 0.3333, 0.4678], ["Ga", 0.8333, 0.6667, 0.4678], ["Ga", 0.8333, 0.1667, 0.4678], ["N", 0.1667, 0.6667, 0.4547], ["N", 0.3333, 1.0, 0.4547], ["N", 0.1667, 0.1667, 0.4547], ["N", 0.3333, 0.5, 0.4547], ["N", 0.5, 0.8333, 0.4547], ["N", 0.5, 0.3333, 0.4547], ["N", 0.6667, 0.6667, 0.4547], ["N", 0.8333, 1.0, 0.4547], ["N", 0.6667, 0.1667, 0.4547], ["N", 0.8333, 0.5, 0.4547], ["N", 0.0, 0.8333, 0.4547], ["N", 1.0, 0.3333, 0.4547], ["Ga", 0.1667, 0.6667, 0.4146], ["Ga", 0.3333, 1.0, 0.4146], ["Ga", 0.1667, 0.1667, 0.4146], ["Ga", 0.3333, 0.5, 0.4146], ["Ga", 0.5, 0.8333, 0.4146], ["Ga", 0.5, 0.3333, 0.4146], ["Ga", 0.6667, 0.6667, 0.4146], ["Ga", 0.8333, 1.0, 0.4146], ["Ga", 0.6667, 0.1667, 0.4146], ["Ga", 0.8333, 0.5, 0.4146], ["Ga", 0.0, 0.8333, 0.4146], ["Ga", 1.0, 0.3333, 0.4146], ["N", 0.0, 0.5, 0.4015], ["N", 0.1667, 0.8333, 0.4015], ["N", 0.0, 0.0, 0.4015], ["N", 0.1667, 0.3333, 0.4015], ["N", 0.3333, 0.6667, 0.4015], ["N", 0.3333, 0.1667, 0.4015], ["N", 0.5, 0.5, 0.4015], ["N", 0.6667, 0.8333, 0.4015], ["N", 0.5, 0.0, 0.4015], ["N", 0.6667, 0.3333, 0.4015], ["N", 0.8333, 0.6667, 0.4015], ["N", 0.8333, 0.1667, 0.4015], ["Ga", 0.0, 0.5, 0.3615], ["Ga", 0.1667, 0.8333, 0.3615], ["Ga", 0.0, 0.0, 0.3615], ["Ga", 0.1667, 0.3333, 0.3615], ["Ga", 0.3333, 0.6667, 0.3615], ["Ga", 0.3333, 0.1667, 0.3615], ["Ga", 0.5, 0.5, 0.3615], ["Ga", 0.6667, 0.8333, 0.3615], ["Ga", 0.5, 0.0, 0.3615], ["Ga", 0.6667, 0.3333, 0.3615], ["Ga", 0.8333, 0.6667, 0.3615], ["Ga", 0.8333, 0.1667, 0.3615], ["N", 0.1667, 0.6667, 0.3484], ["N", 0.3333, 1.0, 0.3484], ["N", 0.1667, 0.1667, 0.3484], ["N", 0.3333, 0.5, 0.3484], ["N", 0.5, 0.8333, 0.3484], ["N", 0.5, 0.3333, 0.3484], ["N", 0.6667, 0.6667, 0.3484], ["N", 0.8333, 1.0, 0.3484], ["N", 0.6667, 0.1667, 0.3484], ["N", 0.8333, 0.5, 0.3484], ["N", 0.0, 0.8333, 0.3484], ["N", 1.0, 0.3333, 0.3484], ["H", 0.3333, 1.0, 0.3275], ["H", 0.1667, 0.1667, 0.3275], ["H", 0.3333, 0.5, 0.3275], ["H", 0.5, 0.8333, 0.3275], ["H", 0.6667, 0.6667, 0.3275], ["H", 0.6667, 0.1667, 0.3275], ["H", 0.8333, 0.5, 0.3275], ["H", 0.0, 0.8333, 0.3275], ["H", 1.0, 0.3333, 0.3275], ["Ga", 0.9983, 0.5024, 0.0049], ["Ga", 0.1667, 0.8401, 0.9993], ["Ga", 0.0021, 0.0004, 0.9977], ["Ga", 0.169, 0.3372, 0.9987], ["Ga", 0.3348, 0.6689, 0.0019], ["Ga", 0.3424, 0.1713, 0.9999], ["Ga", 0.4991, 0.5033, 0.0024], ["Ga", 0.6703, 0.8339, 0.998], ["Ga", 0.5, 0.9985, 1.0], ["Ga", 0.6651, 0.3394, 0.0019], ["Ga", 0.8375, 0.6654, 0.9999], ["Ga", 0.8251, 0.1644, 0.9977], ["N", 0.166, 0.6715, 0.0125], ["N", 0.3352, 0.0004, 0.0134], ["N", 0.1695, 0.1688, 0.0109], ["N", 0.3294, 0.5015, 0.0149], ["N", 0.5029, 0.8335, 0.0133], ["N", 0.499, 0.3384, 0.0152], ["N", 0.6721, 0.6678, 0.0128], ["N", 0.8384, 0.0053, 0.0117], ["N", 0.6634, 0.1687, 0.013], ["N", 0.8339, 0.5001, 0.0152], ["N", 0.0012, 0.8368, 0.0131], ["N", 0.9969, 0.332, 0.0113], ["Ga", 0.1676, 0.6689, 0.0534], ["Ga", 0.3342, 0.0004, 0.0529], ["Ga", 0.167, 0.1665, 0.0519], ["Ga", 0.3326, 0.4997, 0.0538], ["Ga", 0.5015, 0.8339, 0.0529], ["Ga", 0.4993, 0.3337, 0.0539], ["Ga", 0.6679, 0.6675, 0.0527], ["Ga", 0.8344, 0.0005, 0.0519], ["Ga", 0.6661, 0.1666, 0.0528], ["Ga", 0.8322, 0.5002, 0.0544], ["Ga", 0.0002, 0.8344, 0.0527], ["Ga", 0.9993, 0.3313, 0.0527], ["N", 0.0, 0.5, 0.0662], ["N", 0.1667, 0.8333, 0.0662], ["N", 0.0, 0.0, 0.0662], ["N", 0.1667, 0.3333, 0.0662], ["N", 0.3333, 0.6667, 0.0662], ["N", 0.3333, 0.1667, 0.0662], ["N", 0.5, 0.5, 0.0662], ["N", 0.6667, 0.8333, 0.0662], ["N", 0.5, 0.0, 0.0662], ["N", 0.6667, 0.3333, 0.0662], ["N", 0.8333, 0.6667, 0.0662], ["N", 0.8333, 0.1667, 0.0662], ["Ga", 0.0, 0.5, 0.1063], ["Ga", 0.1667, 0.8333, 0.1063], ["Ga", 0.0, 0.0, 0.1063], ["Ga", 0.1667, 0.3333, 0.1063], ["Ga", 0.3333, 0.6667, 0.1063], ["Ga", 0.3333, 0.1667, 0.1063], ["Ga", 0.5, 0.5, 0.1063], ["Ga", 0.6667, 0.8333, 0.1063], ["Ga", 0.5, 0.0, 0.1063], ["Ga", 0.6667, 0.3333, 0.1063], ["Ga", 0.8333, 0.6667, 0.1063], ["Ga", 0.8333, 0.1667, 0.1063], ["N", 0.1667, 0.6667, 0.1194], ["N", 0.3333, 1.0, 0.1194], ["N", 0.1667, 0.1667, 0.1194], ["N", 0.3333, 0.5, 0.1194], ["N", 0.5, 0.8333, 0.1194], ["N", 0.5, 0.3333, 0.1194], ["N", 0.6667, 0.6667, 0.1194], ["N", 0.8333, 1.0, 0.1194], ["N", 0.6667, 0.1667, 0.1194], ["N", 0.8333, 0.5, 0.1194], ["N", 0.0, 0.8333, 0.1194], ["N", 1.0, 0.3333, 0.1194], ["Ga", 0.1667, 0.6667, 0.1594], ["Ga", 0.3333, 1.0, 0.1594], ["Ga", 0.1667, 0.1667, 0.1594], ["Ga", 0.3333, 0.5, 0.1594], ["Ga", 0.5, 0.8333, 0.1594], ["Ga", 0.5, 0.3333, 0.1594], ["Ga", 0.6667, 0.6667, 0.1594], ["Ga", 0.8333, 1.0, 0.1594], ["Ga", 0.6667, 0.1667, 0.1594], ["Ga", 0.8333, 0.5, 0.1594], ["Ga", 0.0, 0.8333, 0.1594], ["Ga", 1.0, 0.3333, 0.1594], ["N", 0.0, 0.5, 0.1725], ["N", 0.1667, 0.8333, 0.1725], ["N", 0.0, 0.0, 0.1725], ["N", 0.1667, 0.3333, 0.1725], ["N", 0.3333, 0.6667, 0.1725], ["N", 0.3333, 0.1667, 0.1725], ["N", 0.5, 0.5, 0.1725], ["N", 0.6667, 0.8333, 0.1725], ["N", 0.5, 0.0, 0.1725], ["N", 0.6667, 0.3333, 0.1725], ["N", 0.8333, 0.6667, 0.1725], ["N", 0.8333, 0.1667, 0.1725], ["Ga", 0.0, 0.5, 0.2125], ["Ga", 0.1667, 0.8333, 0.2125], ["Ga", 0.0, 0.0, 0.2125], ["Ga", 0.1667, 0.3333, 0.2125], ["Ga", 0.3333, 0.6667, 0.2125], ["Ga", 0.3333, 0.1667, 0.2125], ["Ga", 0.5, 0.5, 0.2125], ["Ga", 0.6667, 0.8333, 0.2125], ["Ga", 0.5, 0.0, 0.2125], ["Ga", 0.6667, 0.3333, 0.2125], ["Ga", 0.8333, 0.6667, 0.2125], ["Ga", 0.8333, 0.1667, 0.2125], ["N", 0.1667, 0.6667, 0.2256], ["N", 0.3333, 1.0, 0.2256], ["N", 0.1667, 0.1667, 0.2256], ["N", 0.3333, 0.5, 0.2256], ["N", 0.5, 0.8333, 0.2256], ["N", 0.5, 0.3333, 0.2256], ["N", 0.6667, 0.6667, 0.2256], ["N", 0.8333, 1.0, 0.2256], ["N", 0.6667, 0.1667, 0.2256], ["N", 0.8333, 0.5, 0.2256], ["N", 0.0, 0.8333, 0.2256], ["N", 1.0, 0.3333, 0.2256], ["H", 0.3333, 1.0, 0.2465], ["H", 0.1667, 0.1667, 0.2465], ["H", 0.3333, 0.5, 0.2465], ["H", 0.5, 0.8333, 0.2465], ["H", 0.6667, 0.6667, 0.2465], ["H", 0.6667, 0.1667, 0.2465], ["H", 0.8333, 0.5, 0.2465], ["H", 0.0, 0.8333, 0.2465], ["H", 1.0, 0.3333, 0.2465], ["O", 0.4001, 0.5641, 0.7488], ["O", 0.6713, 0.3011, 0.7075], ["Si", 0.6435, 0.081, 0.9429], ["O", 0.9198, 0.7292, 0.7717], ["Zn", 0.3756, 0.5348, 0.8807], ["Si", 0.9023, 0.7785, 0.8029], ["O", 0.6151, 0.9348, 0.8627], ["O", 0.2809, 0.6361, 0.614], ["O", 0.4821, 0.3693, 0.8338], ["O", 0.1886, 0.3769, 0.9618], ["Si", 0.1441, 0.4845, 0.6241], ["Si", 0.3596, 0.2553, 0.8551], ["Si", 0.3273, 0.7778, 0.6901], ["O", 0.2822, 0.0769, 0.7035], ["O", 0.6791, 0.8322, 0.962], ["Si", 0.6441, 0.3469, 0.6782], ["O", 0.8257, 0.6091, 0.8724], ["Zn", 0.3383, 0.8225, 0.9434], ["Zn", 0.3169, 0.9959, 0.89], ["Si", 0.1187, 0.9358, 0.9414], ["O", 0.5605, 0.5116, 0.7875], ["Zn", 0.8149, 0.8925, 0.936], ["O", 0.6551, 0.0035, 0.9161], ["Si", 0.5829, 0.7974, 0.6791], ["Si", 0.8741, 0.2714, 0.8537], ["Si", 0.7302, 0.0029, 0.887], ["O", 0.8562, 0.3885, 0.871], ["Zn", 0.7402, 0.5387, 0.7787], ["O", 0.961, 0.0558, 0.6595], ["O", 0.7625, 0.4149, 0.757], ["O", 0.6851, 0.5138, 0.6763], ["O", 0.3107, 0.8253, 0.906], ["Zn", 0.1435, 0.2725, 0.8293], ["Si", 0.8857, 0.6531, 0.9344], ["O", 0.9066, 0.6496, 0.9669], ["O", 0.2572, 0.2813, 0.6747], ["O", 0.3222, 0.0357, 0.754], ["O", 0.2535, 0.6208, 0.702], ["Si", 0.9129, 0.5381, 0.8843], ["O", 0.7548, 0.2095, 0.8309], ["O", 0.5879, 0.6832, 0.6605], ["O", 0.5013, 0.3616, 0.9241], ["O", 0.1264, 0.4354, 0.6553], ["Zn", 0.2079, 0.5323, 0.7393], ["O", 0.3634, 0.2388, 0.7877], ["O", 0.1166, 0.3478, 0.7209], ["Zn", 0.3367, 0.5999, 0.7879], ["Zn", 0.3227, 0.2426, 0.9085], ["Si", 0.2777, 0.9588, 0.7239], ["O", 0.7159, 0.8315, 0.6109], ["Zn", 0.2243, 0.4372, 0.6888], ["Zn", 0.5841, 0.0475, 0.8332], ["O", 0.2173, 0.0458, 0.6538], ["O", 0.7532, 0.675, 0.9265], ["Zn", 0.8178, 0.4625, 0.6278], ["Si", 0.5529, 0.669, 0.7367], ["O", 0.081, 0.623, 0.8811], ["Si", 0.2424, 0.7391, 0.8767], ["O", 0.7401, 0.3205, 0.6565], ["Zn", 0.8423, 0.0032, 0.6278], ["O", 0.0417, 0.0118, 0.611], ["O", 0.659, 0.319, 0.6079], ["O", 0.5112, 0.7346, 0.8073], ["O", 0.6598, 0.9876, 0.7906], ["Si", 0.4289, 0.3925, 0.8023], ["O", 0.2015, 0.1901, 0.7443], ["O", 0.5786, 0.6315, 0.8661], ["O", 0.1923, 0.631, 0.7692], ["O", 0.4152, 0.1782, 0.875], ["O", 0.8896, 0.6064, 0.7087], ["Zn", 0.2347, 0.9649, 0.8257], ["O", 0.1564, 0.352, 0.6106], ["O", 0.8501, 0.8053, 0.6887], ["O", 0.1295, 0.8203, 0.7273], ["O", 0.4792, 0.2487, 0.6695], ["O", 0.5328, 0.7468, 0.71], ["O", 0.3969, 0.1818, 0.9646], ["O", 0.8058, 0.9129, 0.8966], ["O", 0.2546, 0.8682, 0.8589], ["O", 0.6616, 0.3897, 0.9667], ["Si", 0.8824, 0.9701, 0.6875], ["O", 0.6543, 0.6118, 0.7241], ["O", 0.4878, 0.2903, 0.7406], ["Zn", 0.5625, 0.5551, 0.9314], ["O", 0.186, 0.8764, 0.612], ["O", 0.8157, 0.1483, 0.6125], ["O", 0.5081, 0.9707, 0.9623], ["O", 0.6241, 0.1466, 0.7522], ["O", 0.6444, 0.7899, 0.7586], ["O", 0.2133, 0.782, 0.6688], ["O", 0.7263, 0.9488, 0.6815], ["Si", 0.6398, 0.2937, 0.7401], ["Zn", 0.0693, 0.7011, 0.7624], ["Zn", 0.4956, 0.0366, 0.7797], ["O", 0.7845, 0.154, 0.9612], ["O", 0.592, 0.1858, 0.9315], ["Zn", 0.7612, 0.7304, 0.8849], ["O", 0.0285, 0.3316, 0.8418], ["O", 0.8485, 0.1556, 0.878], ["O", 0.8146, 0.6277, 0.614], ["Zn", 0.0569, 0.7179, 0.6927], ["O", 0.3137, 0.6547, 0.9635], ["O", 0.0065, 0.4896, 0.6119], ["Si", 0.3132, 0.1698, 0.676], ["O", 0.3104, 0.34, 0.8762], ["O", 0.4557, 0.8227, 0.668], ["O", 0.1994, 0.8782, 0.9618], ["O", 0.22, 0.0507, 0.9193], ["Zn", 0.7865, 0.1403, 0.7674], ["O", 0.419, 0.007, 0.8138], ["O", 0.0185, 0.9799, 0.9593], ["Si", 0.1895, 0.0228, 0.6215], ["Si", 0.6559, 0.8378, 0.7903], ["Si", 0.5377, 0.2793, 0.9471], ["Zn", 0.6696, 0.547, 0.8433], ["Zn", 0.7052, 0.6809, 0.6345], ["O", 0.3018, 0.4255, 0.8073], ["O", 0.9702, 0.0653, 0.7131], ["O", 0.0133, 0.8022, 0.9228], ["Zn", 0.5177, 0.75, 0.8466], ["O", 0.3759, 0.5416, 0.9207], ["O", 0.464, 0.5245, 0.9666], ["O", 0.7959, 0.846, 0.8029], ["O", 0.2253, 0.1547, 0.8368], ["O", 0.8855, 0.5274, 0.9179], ["Si", 0.0604, 0.1949, 0.7353], ["O", 0.4929, 0.9875, 0.6143], ["O", 0.0484, 0.8814, 0.816], ["Zn", 0.1067, 0.2397, 0.6482], ["O", 0.3299, 0.6672, 0.8651], ["O", 0.9648, 0.1795, 0.7609], ["O", 0.8089, 0.6224, 0.8165], ["Si", 0.34, 0.1955, 0.756], ["Zn", 0.3306, 0.8379, 0.6334], ["Si", 0.7683, 0.6369, 0.7004], ["O", 0.3815, 0.9045, 0.7125], ["Zn", 0.6541, 0.1646, 0.6282], ["Si", 0.3256, 0.5191, 0.952], ["O", 0.3179, 0.1609, 0.6083]]}, "definitions": "The barrier for holes is the channel's valence edge less the insulator's, and that for electrons is the insulator's conduction edge less the channel's. By our own rule, the glass's valence edge passes over one filled level for every 20 anions, which in oxides usually puts it 0.2 to 0.7 eV under the highest, and with nitrogen can put it further. Its conduction edge passes over up to as many empty levels that are spread over fewer than ten atoms.", "run_times": ["r²SCAN and HSE06 on the channel's crystal (4 atoms): 11 s on 16 vCPUs (Intel Xeon).", "melt, quench and vibrations of the glass with PET-MAD, 6 runs (125 atoms): 3,108 to 3,259 s each on 4 vCPUs (AMD EPYC).", "r²SCAN relaxation of the glass in the DFT code, 6 runs (125 atoms): 172 to 608 s each on 16 vCPUs (AMD EPYC, Intel Xeon).", "levels of the glass in the DFT code, once with HSE06 and twice with dielectric-dependent PBE0, 6 runs (125 atoms): 510 to 662 s each on 16 vCPUs (AMD EPYC, Intel Xeon).", "melt and quench of the insulator on the channel with PET-MAD, 10 runs (307 atoms): 1,429 to 1,799 s each on 16 vCPUs (AMD EPYC).", "r²SCAN relaxation of the stack in the DFT code, 10 runs (397 atoms): 340 to 1,220 s each on 16 vCPUs (Intel Xeon)."]}